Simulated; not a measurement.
{"reaction": "In(tBu)3 → In(tBu)2 + tBu", "what": "Loss of tBu from tris(tert-butyl)indium as a radical, in the gas", "ligands": {"tBu": "tert-butyl"}, "about": "Each species is calculated as one uncharged molecule in vacuum, in its lowest form found, whatever its form in a real solid, liquid or vapour. Molecules are chosen to fill series, and some have never been made.", "series": ["Loss of tBu from M(tBu)3 as a radical, in the gas", "Loss of X from InX3 as a radical, in the gas", "Loss of tBu from In(tBu)Z2 as a radical, in the gas"], "method": {"program": "The DFT code, in Gaussian basis sets, with all electrons and scalar relativity (X2C).", "structures": "Shapes, conformers and spins were searched with the learned potential OrbMol-v2. The lowest few of each spin were then relaxed in PBE0-D3(BJ), which also gave the harmonic vibrations. That used x2c-TZVPPall on C and H, and the energies' basis on other atoms.", "energies": "Single points on those structures, each with a search for lower electronic states, in x2c-TZVPPall (quadruple zeta from K on) with added diffuse functions, and with no counterpoise correction. Open shells are unrestricted, and so is a singlet where that lowers it. Each species has the spin that is lowest in ωB97M-V, which is the main method. ωB97M(2) is a double hybrid.", "CCSD(T)": "On restricted Hartree–Fock orbitals, in x2c-TZVPPall, plus MP2's change on going to x2c-QZVPPall with added diffuse functions. Hf to Hg instead have cc-pwCVTZ-PP and cc-pwCVQZ-PP, with core potentials. The valence is correlated, with any shells just under it, and the rest is frozen. It isn't extrapolated to a complete basis.", "thermal_terms": "An ideal gas at 1 bar, of rigid rotors with PBE0-D3(BJ)'s unscaled harmonic vibrations. The entropy of modes under about 100 cm⁻¹ is damped by Grimme's formula. Only one conformer counts, so entropies and free energies of floppy molecules are rough. All the methods share these terms, and the spin–orbit shift.", "charges_and_bond_orders": "Intrinsic charges and spin populations come from the DFT code's own form of intrinsic atomic orbitals, and bond orders are Wiberg–Mayer indices in similar orbitals.", "spin_orbit_coupling": "Its shift is that of self-consistent two-component PBE0, in a triple-zeta basis with spin–orbit core potentials on heavy atoms. A light degenerate radical has its first-order lowering instead, and a free F, Cl or Br atom has its hydride's shift plus that lowering (an atom's from the DFT code's built-in PBE atom)."}, "check_against_measurements": "This reaction counts as unchecked, as the check had too few cases like it. On 36 measured main-group bond enthalpies (nearly all to H, halogens or alkyls, and none of them to Ga or In), ωB97M-V is off by a mean of 10 kJ/mol (3.1%), and passes the marks that were set beforehand.", "check_of_the_search": "Of 139 random reactions that were searched again, with 2.5 times the effort and other random starts, 0 of 263 species and 2 of 32 saddles came out over 4 kJ/mol lower. The largest fall in a barrier was 41 kJ/mol (13%). The reaction enthalpies moved by a mean of 0.1 kJ/mol (0.04%). That leaves out 1 whose repeat hadn't ended.", "products_less_reactants": {"enthalpy_at_298_K_kJ_per_mol": {"ωB97M-V": 207.5, "PBE0-D3(BJ)": 185.3, "r²SCAN-D4": 165.5, "ωB97M(2)": 212.4, "CCSD(T)": 211.3}, "agreement": "The 5 values agree on its sign. They span 47 kJ/mol, or 23% of ωB97M-V's.", "its_parts_kJ_per_mol": {"ωB97M-V electronic energy": 217.9, "spin–orbit shift": 0.0, "PBE0-D3(BJ) zero-point energy": -13.0, "heating to 298 K": 2.5}, "PBE0-D3(BJ)_entropy_at_298_K_J_per_mol_K": 212, "ωB97M-V_Gibbs_energy_at_1_bar_kJ_per_mol": {"298 K": 144, "500 K": 100, "700 K": 56}, "D3(BJ)_dispersion's_part_of_PBE0's_value_kJ_per_mol": 22.7}, "the_broken_bond_in_PBE0-D3(BJ)": {"ligand": "tBu", "distances_Å": {"In–C": 2.217}, "bond_order": 0.76, "relaxed_force_constant_N_per_m": 153, "ligand's_intrinsic_charge_e": -0.27, "ligand's_Bader_charge_e": -0.39, "electronic_energy_to_part_the_unrelaxed_fragments_kJ_per_mol": 238, "their_relaxation_afterwards_kJ_per_mol": {"the rest": -5, "the ligand": -38}}, "ceilings_on_the_rate": {"method": "A rough ceiling, as no path was searched: the equilibrium constant, times the rate at which the two products would rejoin if every collision of hard spheres 5 Å across did so, and at most kT/h. A barrier to rejoining, a change of spin or the need to line up makes the real rate lower, perhaps by powers of ten. It's the forward rate alone, in the high-pressure limit, so a small molecule at a reactor's pressure can be far slower, and a surface far faster. The rates aren't checked against measurements, and an error of 10 kJ/mol changes one 8-fold at 300 °C. The methods share their entropies, whose error can be tenfold too, and isn't in the spread.", "200 °C": {"log10_of_the_rate_per_s": {"ωB97M-V": -1.9, "PBE0-D3(BJ)": 0.5, "r²SCAN-D4": 2.7, "ωB97M(2)": -2.5, "CCSD(T)": -2.3}, "spread_across_methods_in_powers_of_ten": 5.2, "in_ωB97M-V": {"set_by": "the products' parting", "ΔH_kJ_per_mol": 206, "log10_of_the_prefactor_of_exp(−ΔH/RT)_per_s": 20.8}}, "300 °C": {"log10_of_the_rate_per_s": {"ωB97M-V": 2.1, "PBE0-D3(BJ)": 4.1, "r²SCAN-D4": 5.9, "ωB97M(2)": 1.6, "CCSD(T)": 1.7}, "spread_across_methods_in_powers_of_ten": 4.3, "in_ωB97M-V": {"set_by": "the products' parting", "ΔH_kJ_per_mol": 205, "log10_of_the_prefactor_of_exp(−ΔH/RT)_per_s": 20.7}}, "400 °C": {"log10_of_the_rate_per_s": {"ωB97M-V": 4.9, "PBE0-D3(BJ)": 6.6, "r²SCAN-D4": 8.1, "ωB97M(2)": 4.5, "CCSD(T)": 4.6}, "spread_across_methods_in_powers_of_ten": 3.6, "in_ωB97M-V": {"set_by": "the products' parting", "ΔH_kJ_per_mol": 203, "log10_of_the_prefactor_of_exp(−ΔH/RT)_per_s": 20.7}}}, "species": [{"species": "In(tBu)3", "name": "tris(tert-butyl)indium", "formula": "C12H27In", "spin": "singlet", "starts_relaxed": {"by the learned potential": 32, "by DFT, until clearly higher": 2}, "in_PBE0-D3(BJ)": {"bonds_to_the_centre": [{"ligand": "tBu", "count": 3, "distances_Å": {"In–C": 2.217}, "bond_order": 0.76, "relaxed_force_constant_N_per_m": 153, "ligand's_intrinsic_charge_e": -0.27}], "angles_degrees": {"C–In–C": [120]}, "centre's_charge_e": {"intrinsic": 0.81, "Bader": 1.16}, "dipole_moment_D": 0.13, "highest_filled_level_eV": -5.92, "orbital_gap_eV": 4.85, "zero_point_energy_kJ_per_mol": 946.5, "entropy_at_298_K_J_per_mol_K": 591, "strongest_harmonic_infrared_bands_[cm⁻¹,km/mol]": [[2979, 811], [3059, 73], [3069, 173], [3095, 69], [3109, 138]], "atoms_Å": "In 0.000 0.000 0.000; C 2.375 -1.825 0.798; C 2.162 -0.476 0.126; C 2.797 0.618 0.976; C 2.817 -0.489 -1.247; H 1.942 -2.647 0.221; H 1.948 -1.860 1.802; H 3.451 -2.035 0.894; H 2.373 0.662 1.983; H 2.692 1.610 0.525; H 3.876 0.434 1.090; H 3.897 -0.673 -1.150; H 2.413 -1.275 -1.889; H 2.698 0.462 -1.773; C -0.486 -0.084 -3.059; C -0.838 0.816 -1.883; C -2.349 0.973 -1.803; C -0.200 2.186 -2.086; H -0.872 0.348 -3.995; H 0.592 -0.206 -3.180; H -0.927 -1.080 -2.965; H -2.732 1.428 -2.729; H -2.657 1.617 -0.976; H -2.857 0.013 -1.683; H -0.441 2.881 -1.276; H -0.567 2.643 -3.017; H 0.889 2.130 -2.166; C -2.574 -0.766 1.550; C -1.251 -0.067 1.830; C -0.539 -0.775 2.972; C -1.518 1.382 2.224; H -2.437 -1.813 1.268; H -3.141 -0.277 0.756; H -3.204 -0.758 2.453; H -0.346 -1.827 2.749; H 0.418 -0.308 3.220; H -1.158 -0.745 3.881; H -0.597 1.925 2.459; H -2.044 1.936 1.442; H -2.148 1.420 3.125"}}, {"species": "In(tBu)2", "name": "bis(tert-butyl)indium", "formula": "C8H18In", "spin": "doublet", "⟨S²⟩_in_ωB97M-V": 0.758, "starts_relaxed": {"by the learned potential": 32, "by DFT, until clearly higher": 3}, "in_PBE0-D3(BJ)": {"bonds_to_the_centre": [{"ligand": "tBu", "count": 2, "distances_Å": {"In–C": 2.275}, "bond_order": 0.75, "relaxed_force_constant_N_per_m": 102, "ligand's_intrinsic_charge_e": -0.24}], "angles_degrees": {"C–In–C": [118]}, "centre's_charge_e": {"intrinsic": 0.48, "Bader": 0.7}, "centre's_intrinsic_spin_population": 0.62, "dipole_moment_D": 0.32, "highest_filled_level_eV": -4.65, "orbital_gap_eV": 2.4, "zero_point_energy_kJ_per_mol": 627.5, "entropy_at_298_K_J_per_mol_K": 490, "strongest_harmonic_infrared_bands_[cm⁻¹,km/mol]": [[1138, 157], [2975, 592], [3061, 80], [3100, 92], [3107, 51]], "atoms_Å": "In 0.000 0.000 0.000; C -0.569 -3.070 -0.454; C 0.308 -2.212 0.436; C 1.776 -2.507 0.177; C -0.031 -2.446 1.898; H -1.632 -2.873 -0.297; H -0.400 -4.136 -0.241; H -0.356 -2.912 -1.514; H 2.441 -1.909 0.806; H 1.994 -3.564 0.395; H 2.054 -2.335 -0.866; H -1.077 -2.221 2.124; H 0.593 -1.853 2.573; H 0.131 -3.503 2.160; C -0.234 1.464 2.697; C 0.753 1.494 1.543; C 0.837 2.888 0.955; C 2.124 1.029 2.005; H 0.090 2.153 3.491; H -1.236 1.781 2.392; H -0.319 0.473 3.151; H 1.191 3.601 1.715; H 1.534 2.940 0.114; H -0.134 3.243 0.601; H 2.855 1.018 1.192; H 2.100 0.031 2.449; H 2.516 1.712 2.775"}}, {"species": "tBu", "name": "tert-butyl radical", "formula": "C4H9", "smiles": "C[C](C)C", "spin": "doublet", "⟨S²⟩_in_ωB97M-V": 0.754}], "run_times": ["search over shapes, conformers and spins, with the learned potential OrbMol-v2, 3 runs (13 to 40 atoms): 9 to 335 s each on 4 vCPUs (AMD EPYC).", "PBE0-D3(BJ) relaxations and vibrations, in the DFT code, 2 runs (27 to 40 atoms): 478 to 486 s each on 16 vCPUs (AMD EPYC).", "single points in four functionals, with PBE0's charges and bond orders, in the DFT code, 2 runs (27 to 40 atoms): 165 to 528 s each on 16 vCPUs (AMD EPYC, Intel Xeon).", "PBE0-D3(BJ) relaxations and vibrations, in the DFT code (13 atoms): 42 s on 4 vCPUs (AMD EPYC).", "single points in four functionals, with PBE0's charges and bond orders, in the DFT code (13 atoms): 39 s on 4 vCPUs (AMD EPYC).", "PBE0 single points without and with spin–orbit coupling, in the DFT code (40 atoms): 37 s on 16 vCPUs (AMD EPYC).", "CCSD(T) in a triple-zeta basis, and MP2 in a quadruple-zeta one, in the DFT code, 2 runs (27 to 40 atoms): 73 to 87 s each on one H200.", "PBE0 single points without and with spin–orbit coupling, in the DFT code (27 atoms): 227 s on 8 vCPUs (AMD EPYC).", "PBE0 single points without and with spin–orbit coupling, in the DFT code (13 atoms): 26 s on 4 vCPUs (AMD EPYC).", "CCSD(T) in a triple-zeta basis, and MP2 in a quadruple-zeta one, in the DFT code (13 atoms): 83 s on 8 vCPUs (AMD EPYC).", "PBE0-D3(BJ) single points of the two unrelaxed fragments, in the DFT code (27 atoms): 16 s on 16 vCPUs (AMD EPYC)."]}